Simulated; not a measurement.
{"formula": "NiRh5S8", "space_group": "F-43m", "property": "electric field gradients and quadrupole couplings", "method": {"name": "r²SCAN", "program": "dft", "known_error": "In our tests on 74 crystals, 83 quadrupole couplings of various elements lay typically 10% from the measured ones, and within 25% four times in five, though small ones can be far off."}, "notes": ["The gradients are for atoms at rest. Vzz is the tensor's principal value of largest size. A coupling is the size of eQVzz/h, for the isotope's tabulated quadrupole moment Q (Stone, IAEA, INDC(NDS)-0833, 2021). A site's number counts its element's sites in the structure's order."], "caution": "Some of these results are doubtful; see the notes after them.", "structure": {"cell": {"a": 9.741}, "sites": [["Ni", "4a", 0, 0, 0], ["Rh", "4c", 0.25, 0.25, 0.25], ["Rh", "16e", 0.627, 0.627, 0.627], ["S", "16e", 0.3836, 0.3836, 0.3836], ["S", "16e", 0.8702, 0.8702, 0.8702]], "relaxed_in": "r²SCAN", "starting_structure": "a calculated one from the Alexandria database"}, "values": {"sites": {"Ni": {"Vzz_1e21_V_per_m2": 0.0}, "Rh1": {"Vzz_1e21_V_per_m2": 0.0}, "Rh2": {"Vzz_1e21_V_per_m2": -3.82, "asymmetry": 0.0}, "S1": {"Vzz_1e21_V_per_m2": 3.06, "asymmetry": 0.0, "Vzz_axis": "along ⟨111⟩ (towards a neighbouring Rh)", "isotope": "33S", "quadrupole_coupling_size_MHz": 5.13, "highest_NQR_line_MHz": 2.57}, "S2": {"Vzz_1e21_V_per_m2": -0.22, "asymmetry": 0.0, "Vzz_axis": "along ⟨111⟩ (towards a neighbouring Ni)", "isotope": "33S", "quadrupole_coupling_size_MHz": 0.377, "highest_NQR_line_MHz": 0.188}}}, "ground_state": {"method": "r²SCAN", "program": "dft", "energy_above_hull_meV_per_atom": 37, "magnetic_order": "none"}, "notes_on_the_results": {"notes": ["At S2, a coarser mesh of k-points changes the gradient by 6%.", "By Löwdin's projections, S1's p orbital along the axis of Vzz holds 1.40 electrons, and the two across it 1.48 each on average; S2's p orbital along the axis of Vzz holds 1.51 electrons, and the two across it 1.48 each on average. These counts move charge from anions to cations, so they compare only between sites with like neighbours, and to about 0.03 electron. In our tests an imbalance of under 0.2 electron followed the gradient poorly.", "At Rh2, a coarser mesh of k-points may change the gradient by up to a quarter, or by 0.04 × 10²¹ V/m² where it is small."]}, "run_times": {"this_property": ["r²SCAN single point with electric field gradients, 2 runs (14 atoms): 19 s (7×7×7 k-mesh) and 34 s (1,024 k-points) on 4 vCPUs (AMD EPYC).", "r²SCAN single point (14 atoms, 7×7×7 k-mesh): 25 s on 4 vCPUs (AMD EPYC).", "Together these used 5.2 vCPU-minutes."]}}